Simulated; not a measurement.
{"formula": "TiIrGa2", "space_group": "Cmcm", "property": "optical response and colour of a metal", "method": {"name": "r²SCAN", "program": "dft", "known_error": "In our tests on 21 metals, its reflectance near 633 nm missed the measured one by 4 percentage points in the median, but by 19 to 28 in copper, TiN and AuAl₂, and in an earlier test by 38 in VN."}, "notes": ["The spectrum is that of independent particles, without local fields or spin–orbit coupling. The free electrons' damping isn't calculated, but taken as 0.1 eV. The transitions between bands are smeared by 0.1 eV, and their lifetimes, which would smooth peaks and dips, are left out.", "A reflectance is a flat surface's at normal incidence, and the colour is that of its mirror reflection in daylight. They and ε are means over polarisations. The film is free-standing and has that mean ε, and the sunlight is AM1.5G. The sphere is far smaller than the wavelength, and a value for a range is a mean over photon energy. The dip is the lowest clear local minimum from 390 to 750 nm, and its place is only rough.", "The lowest plasmon is taken as the first energy at which ε₁ rises through zero with an ε₂ under 2, or under 5 if that zero is sharp. The strongest peak of energy loss can lie far higher. Over 8 eV ε₁ often grazes zero, so the plasmon can be many eV wide, and another zero could have counted. Its energy hasn't been tested against measurement."], "values": {"unscreened_plasma_energy_of_free_electrons_eV": 3.99, "least_unscreened_plasma_energy_over_polarisations_eV": 2.92, "polarisation_of_plasmon_and_onset": "along a", "lowest_plasmon_eV": 18.78, "interband_onset_eV": null, "reflectance_percent": {"450 nm": 51, "550 nm": 49, "633 nm": 55, "650 nm": 56}, "permittivity_at_633_nm": {"ε1": -1.1, "ε2": 21}, "dip_in_reflectance": {"wavelength_nm": 510, "reflectance_percent": 46}, "interband_ε2": {"0.5 eV": 40, "0.75 eV": 31, "1 eV": 38, "1.25 eV": 40, "1.5 eV": 27, "2 eV": 20, "3 eV": 19, "5 eV": 8.8}, "plasmonic_quality_−ε1/ε2_at_633_nm": 0.05, "colour_CIELAB": {"L*": 76, "a*": 6, "b*": 0, "C*": 6}, "sunlight_absorbed_by_an_opaque_piece_percent": 42, "daylight_through_a_10_nm_film_percent": 25, "width_of_hyperbolic_range_eV": 0.0, "absorption_of_a_small_sphere_in_water_um2_per_um3": {"400 to 700 nm": 13, "700 to 1350 nm": 4.5}, "mean_interband_ε2_from_800_to_2500_nm": 35}, "structure": {"cell": {"a": 4.145, "b": 9.428, "c": 6.37}, "sites": [["Ti", "4c", 0, 0.0842, 0.25], ["Ir", "4c", 0, 0.803, 0.25], ["Ga", "8f", 0, 0.3705, 0.0438]], "relaxed_in": "r²SCAN", "starting_structure": "a guess, made by putting other elements into a known structure and scaling its cell"}, "ground_state": {"method": "r²SCAN", "program": "dft", "energy_above_hull_meV_per_atom": 111, "magnetic_order": "none"}, "notes_on_the_results": {"notes": ["The free electrons' plasma energy is 3.99 eV (4.8 along a, 4.0 along b and 2.9 along c). The plasmon is given for light polarised along a, where the crystal conducts best. That polarisation's ε₁ first rises through zero at 2.13 eV, but with an ε₂ of 13 that is too damped to count as a plasmon. The lowest zero that is sharp, or has little loss, is the plasmon at 18.78 eV.", "Up to 8 eV, the mean ε₂ of the transitions between bands has local peaks of 46 at 1.1 eV, 19 at 2.8 eV and 9.3 at 6.6 eV. For light polarised along a, the ε₂ of the transitions between bands is already over 1 at 0.3 eV, the lowest energy that is looked at, so no onset is given. A clear window, in which it stays under 1 just above the plasmon, is looked for only where the plasmon lies under 5 eV.", "At 633 nm, by axis, ε is −1.7 + 15i along a, −2.7 + 21i along b and 1.1 + 27i along c. Depending on the polarisation, it reflects 51% along a, 57% along b and 58% along c, a contrast of 7 points.", "The absorption of a small sphere of it in water has no strong, clear peak between 0.5 and 5 eV, but rises to 60 μm² per μm³ by 5 eV. The sphere's plasmon needs ε₁ near −3.5 and a small ε₂.", "From 0.44 eV to 2.14 eV, ε₁ is negative for one polarisation and positive for another, and that is the widest of several such stretches. But to count as hyperbolic it has to be larger in size than ε₂ in both, and no such range is 0.05 eV wide. Within that stretch it comes nearest at 0.61 eV, where ε is −42 + 56i along a, −19 + 32i along b and 22 + 30i along c."]}, "run_times": {"this_property": ["r²SCAN single point with independent-particle optics (8 atoms, 540 k-points, 270-point k-mesh for the optics, 115 bands, k·p interpolation between the k-points): 75 s on 4 vCPUs (AMD EPYC)."]}}